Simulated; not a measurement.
{"formula": "Rb2Co(H2P2O7)2·2H2O", "space_group": "P-1", "property": "band gap and magnetic moments under pressure", "method": {"name": "r²SCAN+U (U = 2.3 eV on Co), from cells of slightly less and more volume with the shape and atoms relaxed, at 0 K", "program": "dft", "known_error": "In our tests of r²SCAN on nine mostly stiff crystals without moments, the gap's dE/d ln V was on average 1.0 eV from the measured one and its dE/dP 7 meV per GPa, though a soft crystal's error per GPa can be many times that, and those tests say nothing of a magnet's slopes."}, "notes": ["The remaining notes are on the crystal's structure and ground state.", "In our tests on oxides, the gap in r²SCAN with a U missed measured ones by 0.5 eV on average, and was about as often too wide as too narrow.", "r²SCAN+U can choose the wrong magnetic order, or give one to a crystal that really has none."], "caution": "Some of these results are doubtful; see the notes after them.", "structure": {"cell": {"a": 6.935, "b": 7.41, "c": 7.742, "alpha": 81.1, "beta": 70.73, "gamma": 85.08}, "sites": [["Rb", "2i", 0.4013, 0.7753, 0.2074], ["Co", "1a", 0, 0, 0], ["H", "2i", 0.1217, 0.1856, 0.6477], ["H", "2i", 0.1156, 0.3202, 0.7901], ["H", "2i", 0.2363, 0.4622, 0.041], ["H", "2i", 0.4251, 0.2351, 0.4181], ["P", "2i", 0.1561, 0.2321, 0.2587], ["P", "2i", 0.2602, 0.6932, 0.745], ["O", "2i", 0.0562, 0.2104, 0.7753], ["O", "2i", 0.0856, 0.7339, 0.6463], ["O", "2i", 0.1918, 0.113, 0.1098], ["O", "2i", 0.2356, 0.158, 0.4151], ["O", "2i", 0.2357, 0.4996, 0.8431], ["O", "2i", 0.2465, 0.4247, 0.1709], ["O", "2i", 0.2519, 0.8376, 0.8637], ["O", "2i", 0.4526, 0.707, 0.5687]], "relaxed_in": "r²SCAN+U (U = 2.3 eV on Co)", "starting_structure": "a calculated one from the Materials Project"}, "values": {"gap_slope_with_pressure_meV_per_GPa": -13.3, "gap_slope_with_log_volume_eV": 0.3, "least_direct_gap_slope_with_log_volume_eV": 0.3, "log_moment_slope_with_log_volume": -0.01, "hydrostatic_bulk_modulus_GPa": 22.7}, "ground_state": {"method": "r²SCAN+U", "program": "dft", "energy_above_hull_meV_per_atom": 0, "band_gap_eV": 4.03, "magnetic_order": "ferromagnetic", "kind_of_order_is_decided_in_this_method": false}, "notes_on_the_results": {"notes": ["With 2% less and more volume (steps of 0.02 in ln V), and the shape and atoms relaxed, in the same magnetic order, the pressure changes by +0.47 and −0.44 GPa, which is a bulk modulus of 22.7 GPa. Each 1% of volume changes a by 0.27%, b by 0.37% and c by 0.18%, and the angles too.", "The r²SCAN+U gap changes by −6 meV when squeezed and by +6 meV when stretched, so dE/d ln V is 0.30 eV and dE/dP is −13.3 meV per GPa.", "The gap stays direct, so the least direct gap has nearly the same slope.", "The integral of the spin density's size, which is 0.10 μB per atom, changes by +0.02% when squeezed and by −0.02% when stretched, so d ln m/d ln V is −0.01. The net moment doesn't change.", "A slope of under 1 eV in the volume is within the method's error, so even its sign is unsure.", "The remaining notes are on the crystal's structure and ground state.", "The magnetic order is undecided, since the lowest states are too close to rank with confidence."]}, "run_times": {"this_property": ["r²SCAN+U relaxation in a fixed cell, 11 runs (31 atoms, 120 k-points, spin-polarised): from 64 s (2 steps) to 4.6 min (8 steps) on 16 vCPUs (AMD EPYC), summing to 34 min.", "r²SCAN+U single point with band energies, 3 runs (31 atoms, 120 k-points, spin-polarised): from 44 s (bands at 69 k-points) to 79 s (bands at 70 k-points) on 16 vCPUs (AMD EPYC), summing to 2.9 min.", "Together these used 9.9 vCPU-hours."]}}